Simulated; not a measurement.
{"defect": "a dangling bond on N, backed by three Ga", "passivant": "H", "place": "1.0 Å into the GaN from interface 2, the N face, (000-1), of GaN under Si₃N₄", "stack": "Si₃N₄ on the polar faces of GaN", "series": ["one dangling bond's passivants (at H161, a dangling bond on N, backed by three Ga) in a stack of Si₃N₄ on the polar faces of GaN, by the passivant", "H on the dangling bonds in a stack of Si₃N₄ on the polar faces of GaN", "H, at the dangling bond that H161 leaves in a stack of Si₃N₄ on the polar faces of Al₀.₂₅Ga₀.₇₅N, and in stacks of the same bonding, by the channel's share of Al"], "model": "The clean cell has 292 atoms and is 11.5 × 11.5 Å in the plane. It repeats 12 Å of GaN and 11 Å of amorphous Si₃N₄, with no vacuum. In the plane the GaN has r²SCAN's lattice constant (a = 3.184 Å). The film is one small network of about 3.0 g/cm³, which stands in for the glass. 10% of its atoms are H, which its band edges and permittivity leave out. Interface 1 has 13 Ga–N bonds to the film. Interface 2 has seven N–Si bonds to the film, with three threefold N atoms left unbonded to it. Both faces' bonding was chosen by counting electrons, to fill every bond and to offset the crystal's polarisation. In r²SCAN the highest filled level, which lies mostly on N in the film, is 0.4 eV over the channel's valence edge. The cell has one twofold N atom, five fourfold N atoms and one fivefold Si atom. The cell is one of 48 networks that were annealed by switching bonds under a model of springs, with 21 H atoms on chosen sorts of site. The learned potential PET-MAD relaxed the lowest, and r²SCAN chose among eight for a low energy, a clean gap, a small field in the channel and a usual density. The cell was aged until 47 anneals and pushes with PET-MAD proposed nothing that r²SCAN put 0.01 eV lower. r²SCAN then relaxed its atoms and its period. A real interface has many local structures, and this is only one.", "method": "Plane-wave PAW DFT in our DFT code, with waves that fade out about a cutoff of 510 eV and end at 561, the one k-point (¼, ¼, ¼) and 0.01 eV of Gaussian smearing. The meta-GGA r²SCAN and the screened hybrid HSE06 each relaxed all the atoms, at a fixed lattice. The learned potential PET-MAD, which knows no charge, relaxed 21 starts of the bare defect and 13 with the passivant, and proposed their forms. Rough neutral single points, and then the relaxed states' orbitals, suggested which charges could be stable with the Fermi level between about 0.0 and 4.7 eV on HSE06's scale below. No charge past ±4 was tried, nor past ±2 in a cell that differs from the clean one only by an O atom or an added H. r²SCAN relaxed the likeliest forms, and any that were built by rule, with the charge +1, 0 or −1 when bare and +2 or 0 with the passivant. In each charge that the passivated one held, it also relaxed any new form among the lowest two that another learned potential found from those forms and 32 or more distortions. HSE06 relaxed the lowest of them, and further starts. Each charge's lowest state was then solved again with a free spin and a search for lower electronic states. A charge counts only if it stays at the defect, and its periodic images are removed by this study's own solution of Komsa and Pasquarello's model for layered dielectrics. The single points are only of the charges that HSE06 holds. So small a cell can't show a shallow level. A layer's band edges are calculated apart, in the same functional on a k-mesh, and lined up by the potential at its inner atoms. They are the bulk material's, and lack a thin layer's confinement, though a monolayer's are those of the lone sheet. A crystal's have r²SCAN's shift from spin–orbit coupling, which nothing else has, and a glass's lie in the tails of its bands. No energy has vibrations or temperature.", "known_errors": "Against 10 measured activation energies of H₂'s reaction with dangling bonds and of the H's loss, with zero-point terms, HSE06 was 0.35 eV off on average (16% of their size). That missed our marks, but beat predicting no change between like cases. The others' mean misses were: HISS 0.36 eV (17%), r²SCAN 0.39 eV (18%). At the Si and Ge of a channel, its barriers counted from H₂ in the gas were on average 0.33 eV too low (21%), and its energies to free an H atom 0.48 eV too high (18%). Some of the measured barriers count from H₂ dissolved in the oxide, which could move that first error by 0.1 eV (6%) either way. Those are all in Si, SiGe, SiC or SiO₂, and no other material's, passivant's or step's energy was checked. r²SCAN's anharmonic X–H stretches were on average 2.6% from 12 measured ones, some of them on free surfaces. That failed our check, as it did no better between like cases than predicting no change. Against 10 measured levels of dangling bonds at Si and SiC under SiO₂, HSE06 was 0.58 eV off on average (28% of the gap). That failed our check, as it did no better between like cases than predicting no change. On Si its +1/0 levels were on average 0.31 eV too low (28%), and its 0/−1 levels 0.13 eV too high (12%). On SiC those of a C adatom over a second-layer C, which may not be the measured centre, were 2.01 eV too high (62%). On the hollow site, which was tried afterwards, its +1/0 level was 0.43 eV too low (13%), and its 0/−1 level 0.92 eV too high (28%). Against 46 measured levels of main-group defects in bulk crystals, placed in the middle of such stacks' channels, HSE06 gave a value for 43, and was 0.13 eV off on average (7% of the gap). That missed our marks, but beat predicting no change between like cases. Against 24 measured levels of transition metals placed likewise, HSE06 was 0.18 eV off on average (13% of the gap). That passed our check. Against 9 measured levels in insulators, which are less surely assigned, HSE06 gave a value for 7, and was 0.54 eV off on average (8% of the insulator's calculated gap), mostly too low. That missed our marks, but beat predicting no change between like cases. Against 36 measured valence offsets at insulators, HSE06 was 0.73 eV off on average (36% of their size), mostly too low. That missed our marks, but beat predicting no change between like cases. HSE06's isotropic hyperfine couplings were a median of 22% from 9 measured ones. That missed our marks, but beat predicting no change between like cases. This stack's HSE06 barrier for holes from amorphous Si₃N₄ into GaN, at its (0001) face, is 0.10 eV (23%) over the median of 4 laboratories' measurements, which span 1.6 eV. This stack's HSE06 barrier for holes from GaN into amorphous Si₃N₄, at its (000-1) face, is 0.51 eV (11% of the latter layer's calculated gap) under the median of 2 laboratories' measurements. At the nitride's K centre (a dangling bond on Si with three N behind it), HSE06 had the neutral's spin on that Si, as measured, at 6 of 6 sites, and the measured negative U at 2 of 6 sites (with no value at 1). The mean of its two levels was 1.22 eV too low (27% of the gap). This is no independent check. A 4×4 k-mesh moved r²SCAN's formation energies of seven defects by up to 0.03 eV (about 1%) in a stack on Si that is 12 Å wide, and a Si vacancy's by 0.18 eV (about 5%) in one of 11 Å. The search for forms had one round unless the method says two, and it can miss a lower one, above all in a glass. After one round, a harder search put some charge over 0.1 eV lower in r²SCAN in 18 of 70 random defects, by 0.55 eV on average (19% of those formation energies) and up to 1.3. After two, a third round did so in 8 of 50 others, by 0.47 eV on average (23% of those formation energies) and up to 1.0. A state with fewer than two unpaired electrons had our DFT code's light search for lower electronic states, and its standard one lowered none of 180 such states. In 139 defects, VASP's r²SCAN levels on the same structures differed by 0.02 eV on average (0.8% of the first layer's HSE06 gap). In 73 cases drawn at random, a wider search from another seed found a passivated form over 0.1 eV lower in r²SCAN for 21, by up to 3.44 eV (74% of its binding energy). In 69 cases, VASP's r²SCAN binding energy on the same structures differed by 0.03 eV on average (0.5%).", "notes": ["The passivated site is the clean stack's own, which was built round this H.", "In each charge the search preferred forms in which the passivant stays as a cap on that atom. One with other bonds can be lower.", "At the valence edge the capped site is only metastable, as HSE06 puts it 1.34 eV over the bare defect and a separate proton. The energies given are the capped site's, and no form with the H as a proton beside the bare defect is counted.", "The lone interstitial: In HSE06's charge +1 it brings the new bonds N5–Ga50 and N65–H293.", "Where a charge has rebonded, that goes into its binding and reaction energies too.", "In HSE06 the valence band of amorphous Si₃N₄ reaches into the gap of GaN, to 0.28 eV, so a level or a Fermi level under that lies in that band.", "Bare: In HSE06's charge +1 and −1 every held start rebonded, so that the defect left the site at which it was made, or spread into the glass. A level to a charge that stayed includes that rearrangement, which needn't be undone when the carrier returns.", "Bare: In r²SCAN charge 0 lies 0.51 eV lower, by its relaxation alone, once the defect has moved to a site nearby, which isn't counted here.", "Bare: In HSE06's charge +1 the defect's rebonding has left Si222 short of a bond, about 4 Å away and 3.0 Å into the amorphous Si₃N₄ from interface 2, the N face, (000-1), of GaN under Si₃N₄. A carrier on such an atom counts as staying at the defect, but the place given and the model of the images don't follow it there. ", "Bare: In HSE06's charge +1 the stack's own anions have bonded to each other (N173–N237), which takes two holes. A level that makes such a bond may be the stack's own, and the search reaches it beside only some defects.", "With the passivant: Other charges were tried only in r²SCAN, which gave none that HSE06 took up. This cell can't show a shallow level."], "conventions": "Edges, levels and orbitals count from each functional's own valence edge of GaN, where that layer comes nearest to the bare defect, though a lone interstitial inside that layer counts from the edge at its own place. A built-in field makes that edge vary with depth, which moves any energy that changes the charge. A binding energy is what it takes to remove the passivant, and a reaction energy is negative where passivation gives energy off. An energy at an edge or at mid-gap has the Fermi level there in GaN, and each defect in its lowest held charge. Atoms keep their numbers in the clean stack, added ones follow those, and z runs across the layers. Each near atom is at its periodic image nearest the defect, so a bond may cross the cell's edge. An IAO charge is an atom's charge in our DFT code's intrinsic atomic orbitals.", "band_edges_eV": {"HSE06": {"GaN": {"valence": 0.0, "conduction": 3.21}, "amorphous Si₃N₄": {"valence": 0.28, "conduction": 4.72}}, "HISS": {"GaN": {"valence": 0.0, "conduction": 4.06}, "amorphous Si₃N₄": {"valence": 0.21, "conduction": 5.49}}, "TASK": {"GaN": {"valence": 0.0, "conduction": 3.11}, "amorphous Si₃N₄": {"valence": 0.36, "conduction": 4.87}}, "r²SCAN": {"GaN": {"valence": 0.0, "conduction": 2.36}, "amorphous Si₃N₄": {"valence": 0.37, "conduction": 3.92}}, "G₀W₀ from HSE06, in the bulk crystal, on HSE06's scale, with no like correction to the defect's levels": {"known_error": "G₀W₀'s edges aren't shown to be better than the hybrids'. It has no vertex terms or vibrations, its gap of Si is 1.41 eV, or 26% over the 1.12 measured at room temperature, and a start from r²SCAN made seven crystals' gaps 6 to 15% narrower.", "GaN": {"valence": -0.8, "conduction": 3.11}}}, "binding_energy_eV": {"against a free H atom": {"with both in charge 0": {"HSE06": 4.28, "HISS": 4.38}, "at the valence edge": {"HSE06": 2.37, "HISS": 2.31}, "at mid-gap": {"HSE06": 3.51, "HISS": 3.64, "r²SCAN": 3.36}, "at the conduction edge": {"HSE06": 1.9, "HISS": 1.61, "r²SCAN": 2.18}}, "against interstitial H, as found at one place 4.9 Å into the GaN": {"at the valence edge, where HSE06 gives that the charge +1": {"HSE06": -1.34}, "at mid-gap, where HSE06 gives that the charge +1": {"HSE06": 1.4, "r²SCAN": 1.4}, "at the conduction edge, where HSE06 gives that the charge +1": {"HSE06": 1.4, "r²SCAN": 1.4}}}, "reaction_energy_at_mid-gap_eV": {"exchanging atoms with H₂ molecules": {"HSE06": -1.24, "HISS": -1.38, "r²SCAN": -1.02}}, "effect on the gap of GaN": {"bare, it has a deep level in the gap, with a charge that has rebonded; with the passivant, it is neutral across the gap": ["HSE06", "HISS", "r²SCAN"]}, "lowest_held_charges_as_the_Fermi_level_rises_through_that_gap": {"bare": {"HSE06": ["+1", "−1"], "HISS": ["+1", "−1"], "TASK": ["+1", "−1"]}, "passivated": {"HSE06": ["0"], "HISS": ["0"], "r²SCAN": ["0"]}}, "charge_transition_levels_eV": {"bare": {"+1/0, which are never the lowest together in HSE06": {"HSE06": 1.91, "HISS": 2.07, "TASK": 1.07}, "+1/−1": {"HSE06": 1.37, "HISS": 1.68, "TASK": 0.81}, "0/−1, which are never the lowest together in HSE06": {"HSE06": 0.84, "HISS": 1.29, "TASK": 0.54, "r²SCAN": 0.4}}, "passivated": "No deep level was found."}, "agreement_of_the_functionals": {"spread_of_the_binding_energy_at_mid-gap": "0.28 eV, or 8% of HSE06's binding energy", "all_give_the_reaction_with_the_elements_one_sign": true, "all_give_one_effect_on_the_gap": true}, "bare_at_mid-gap_in_HSE06": [{"charge": "−1", "net_spin_moment_mu_B": 0, "atoms": [{"atom": "N14", "bonds_angstrom": {"Si204": 1.862, "Ga30": 1.934, "Ga27": 1.945, "Ga19": 1.968}, "bond_angles_degrees": [107.0, 108.0, 108.8, 109.2, 109.8, 113.9], "iao_charge": -0.89, "iao_charge_in_the_clean_stack": -0.81}, {"atom": "Si204", "bonds_angstrom": {"N173": 1.714, "N263": 1.774, "N183": 1.837, "N14": 1.862}, "bond_angles_degrees": [96.2, 101.6, 102.8, 112.8, 117.4, 120.7], "iao_charge": 1.44, "iao_charge_in_the_clean_stack": 1.42}, {"atom": "N237", "bonds_angstrom": {"Si228": 1.696, "Si212": 1.709, "Si222": 1.807}, "bond_angles_degrees": [91.9, 93.9, 127.0], "iao_charge": -1.14, "iao_charge_in_the_clean_stack": -1.1}], "new_bonds_angstrom": {"N14–Si204": 1.86}, "broken_bonds_angstrom": {"Si204–N237": 2.42}, "largest_move_of_a_host_atom_angstrom": {"within 5 Å": 1.99, "beyond": 0.12}, "included_correction_for_periodic_images_eV": 0.08}], "passivated_in_HSE06": [{"charge": "0", "net_spin_moment_mu_B": 0, "atoms": [{"atom": "N14", "bonds_angstrom": {"H161": 1.007, "Ga27": 1.917, "Ga30": 1.926, "Ga19": 1.937}, "bond_angles_degrees": [98.7, 100.1, 110.4, 113.9, 115.4, 115.8], "iao_charge": -0.81, "iao_charge_in_the_clean_stack": -0.81}, {"atom": "H161", "bonds_angstrom": {"N14": 1.007}, "iao_charge": 0.28, "iao_charge_in_the_clean_stack": 0.28}], "distances_across_the_defect_angstrom": {"N14–H161": 1.01}, "largest_move_of_a_host_atom_angstrom": {"within 5 Å": 0.0, "beyond": 0.0}, "included_correction_for_periodic_images_eV": 0.0, "near_atoms_angstrom": {"N14": [0.09, 0.05, 0.49], "H161": [-0.09, -0.05, -0.49], "Ga27": [-0.33, -1.74, 1.05], "Ga19": [-1.24, 1.39, 0.93], "Ga30": [1.9, 0.62, 0.8], "N263": [-1.51, 0.02, -2.05], "Si204": [0.23, -0.04, -2.53], "N173": [1.16, -1.39, -2.13], "H184": [0.09, 2.16, -1.96], "N183": [0.89, 1.62, -2.29], "H174": [0.92, -2.83, -0.6], "H163": [-2.03, -2.22, -0.63], "N11": [-2.07, -2.27, 0.38], "N12": [-3.03, 0.74, 0.26], "N34": [-1.24, 1.31, 2.89], "Si196": [-2.98, 0.7, -1.49], "N45": [1.89, 0.59, 2.78], "N42": [-0.33, -1.74, 2.95], "Ga59": [0.12, 0.08, 3.49]}}], "hydrogen's_vibrations_in_r²SCAN": {"charge": "0", "stretches_with_only_that_bond's_atoms_moving_per_cm": [{"bond": "N14–H161", "length_angstrom": 1.009, "with_H": {"harmonic": 3552, "anharmonic_fundamental": 3396}, "with_D": {"harmonic": 2595, "anharmonic_fundamental": 2511}}], "harmonic_modes_of_its_H_with_all_other_atoms_held_per_cm": [736, 851, 3454], "their_zero_point_energy_eV": {"H": 0.312, "D": 0.221}}, "charges_tried_and_not_held_with_the_passivant": {"r²SCAN": {"+2": "the charge or a change of bonds went elsewhere in the stack"}}, "binding_energy_in_a_second_code_eV": {"about": "r²SCAN single points on the same structures, against a free H atom, with both cells in charge 0 and no correction for their images.", "VASP 6.6.1": 4.12}, "run_times": ["r²SCAN relaxation in our DFT code, 29 runs (291 to 293 atoms): 60 to 903 s each on 16 vCPUs (AMD EPYC, Intel Xeon).", "search of the defect's forms with the learned potential PET-MAD, 4 runs (291 to 293 atoms): 430 to 725 s each on 16 vCPUs (AMD EPYC, Intel Xeon).", "r²SCAN single point with a search for lower states in our DFT code, 7 runs (291 to 293 atoms): 123 to 408 s each on 16 vCPUs (AMD EPYC, Intel Xeon).", "r²SCAN rough single points on the proposed forms in our DFT code, 11 runs (291 to 293 atoms): 31 to 339 s each on 16 vCPUs (AMD EPYC, AMD EPYC 9755, AMD EPYC 9R45, Intel Xeon).", "HSE06 relaxation in our DFT code (292 atoms): 520 s on 16 vCPUs (AMD EPYC).", "HSE06 single point with a search for lower states in our DFT code (292 atoms): 599 s on 32 vCPUs (AMD EPYC).", "HSE06 relaxation in our DFT code, 4 runs (291 to 292 atoms): 15 to 50 s each on one H200.", "HSE06 single point with a search for lower states in our DFT code, 3 runs (291 atoms): 40 to 50 s each on one H200.", "HISS single point with a search for lower states in our DFT code, 3 runs (291 atoms): 53 to 71 s each on one H200.", "HISS single point with a search for lower states in our DFT code (292 atoms): 620 s on 32 vCPUs (AMD EPYC).", "TASK single point with a search for lower states in our DFT code, 4 runs (291 to 292 atoms): 135 to 230 s each on 16 vCPUs (AMD EPYC).", "relaxations with a learned potential, and not DFT, 7 runs (292 to 293 atoms): 7 to 16 s each on one shared H100.", "HSE06 single point with a search for lower states in our DFT code, 4 runs (292 to 293 atoms): 39 to 43 s each on one H100.", "HISS single point with a search for lower states in our DFT code (292 atoms): 63 s on one H100.", "r²SCAN displacements of hydrogen in our DFT code (292 atoms): 396 s on 16 vCPUs (AMD EPYC).", "r²SCAN relaxation in our DFT code, 9 runs (293 atoms): 12 to 22 s each on one H100.", "HSE06 relaxation in our DFT code, 3 runs (293 atoms): 17 to 26 s each on one H100."]}